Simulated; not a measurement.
{"property": "core-level binding energies and their shifts (XPS)", "surface": "bare 4H-SiC(11-20)", "species": "Hf(NMe2)4 (tetrakis(dimethylamido)hafnium), adsorbed whole. Its Hf is bonded to 1 C of the surface; 3 of its N are each bonded to 1 Si of the surface.", "structure_from": "r²SCAN+rVV10 in our DFT code relaxed it, after a search with a learned potential. It's the lowest structure found in which the adsorbate stays whole, and its reactions, which may lead lower, weren't searched for. In that functional it lies at -5.58 eV from the clean slab and the free adsorbate.", "series": ["Core levels after adsorption of Hf(NMe2)4 on the bare nonpolar faces of hexagonal semiconductors, changing the compound"], "slab": "The slab was cut from the bulk crystal, with 7 atomic layers and a bare, relaxed back. The lowest 3 are held. The best arrangements from annealing with the learned potential PET-MAD-S were at most 0.01 eV lower in DFT. Here its cell has 56 Si, 64 C, Hf, 4 N and 24 H in all, on 1.07 nm², which makes 0.93 of the added species per nm².", "definition": "A binding energy is the energy that takes one electron out of that atom's core shell, with the other electrons relaxed and the nuclei held, as in the main line of an X-ray photoelectron spectrum (XPS). It counts from the clean face's vacuum level, with the substrate's own lines held where they are on the clean face, as spectra are aligned in practice. A measured spectrum counts from the sample's Fermi level, and so lies several eV lower, so it's the distances between the lines here, the substrate's included, that compare with one. A shift is this line less the other, so that a positive one is a higher binding energy. Its initial-state part is the change in the depth of the shell's Kohn–Sham level without a hole, and its final-state part is the rest, which is negative where the hole is better screened. Satellites, multiplets and vibrations are left out.", "method": "Plane-wave PAW DFT in VASP 6.6.1, in r²SCAN, HSE06 and PBEsol, all on that one structure, with a cutoff of 450 eV, real-space projectors, Gaussian smearing of 0.05 eV, a shifted 2×2 mesh, and the Coulomb kernel cut off across the vacuum. The PAW files are Si_GW, C, Hf_sv_GW, N_GW and H. Each energy is the difference of two self-consistent total energies, with and without the hole (ΔSCF). The hole is spherical and has no spin, and the rest of the core is frozen. The runs have no spin. The electron leaves the slab. Our own classical correction turns the thin slab, with a hole in every cell, into a thick solid with one hole. It treats the hole as a charge in a layered dielectric (after Komsa and Pasquarello, Phys. Rev. Lett. 110, 095505, 2013), whose permittivity is the slab's own answer to a field in r²SCAN. With a hole the bands' fillings are held, with few or no empty bands, so VASP's warnings of too few bands and of their order are expected. The energy is minimised until a step gains under 3 meV, or for at most 16 steps (twice, if those still gain over 30), in PBEsol from the ground state's orbitals, and then in each other functional from the last one's. That aims at the state which grows out of the ground state, though where the hole pulls an empty level down, electrons can drift into it. HSE06 took one point of that mesh, plus r²SCAN's change from there to the whole mesh. Charges are Bader's, from critic2, and count the hole's own. They're only a rough guide to a shift, since a hole makes its atom's basin swell, and the border between two atoms of one element moves easily. So a species' gain of Bader electrons overstates what the hole draws from the slab, most of all where its atom is bonded to the surface. A bond here is a distance within about 0.4 Å of the sum of two covalent radii.", "scale": "The calculation gives only differences, so each functional is made to match one measured line of each element, which no shift depends on: Hf 4f7/2 at 14.2 eV from the Fermi level in hafnium (as given by the X-Ray Data Booklet), with HSE06 made to match r²SCAN on HfCl4 gas instead; N 1s at 405.52 eV in NH3 gas (as given by Jana and Herbert, 2023); C 1s at 290.84 eV in CH4 gas (as given by Wang and Chong, 2025); Si 2p3/2 at 107.1 eV in SiH4 gas (our estimate from the 107.3 eV that Ozaki et al., 2016 give for Si 2p, which we take for the doublet's centre). ", "known_errors": "Our lab check was on bare and ended faces of Si, Ge, diamond and SiC, small organic molecules on Si and Ge, and bare III–V faces. r²SCAN missed 31 measured shifts between two lines of one element in one sample by 0.12 eV on average, or 25% of their mean size (HSE06 by 0.12 eV and PBEsol by 0.14 eV), and by 0.6 at most, and had the right sign in 24 of the 25 of 0.2 eV or more. It missed 6 distances between lines of unlike elements by 0.17 eV on average, or 0.06% (HSE06 by 0.16 eV and PBEsol by 0.24 eV), and by 0.3 at most. In a change of those from one species or surface to another it missed by 0.23 eV, or 25% of the changes' mean size. That met our own marks. It had no case like this one, with such a species on this sort of substrate, so these values' errors may be larger. A transition metal's own line in a compound is less sure: r²SCAN missed 6 measured shifts of Ti, Cr, Fe and Co between gases by 0.45 eV on average, or 18% (HSE06 by 0.30 eV). The scale of Hf is set in a metallic crystal, and carries over to other materials less well. On such scales r²SCAN's binding energies of gases were off from measurements by -0.1 to +0.1 eV for Sn, -1.2 to -0.3 eV for Ti, -1.1 to -0.3 eV for Cr, +0.3 to +0.4 eV for Fe and +0.2 to +0.9 eV for Co (at most 0.3%), and no other element was tested. A distance between such a line and another element's has that error too, and shifts between like compounds should be surer. On the molecules by which we chose the PAW files, r²SCAN's shifts differed on average from those of all-electron PySCF, whose whole core relaxes, by 0.04 eV for Hf (2%; 3 molecules; 0.25 eV in the final-state part alone), 0.04 eV for N (1%; 8 molecules; 0.02 eV in the final-state part alone), 0.05 eV for C (1%; 10 molecules; 0.03 eV in the final-state part alone) and 0.18 eV for Si (7%; 6 molecules; 0.11 eV in the final-state part alone). In tests on a few insulators and semiconductors, a line moved by 0.03 eV on average and 0.16 at most with the holes twice as far apart, at the same coverage (21 holes, in PBEsol); by 0.03 eV on average and 0.10 at most with a thicker slab (9 holes, in PBEsol); by 0.01 eV on average and 0.08 at most with a finer k-mesh (15 holes, in PBEsol); by 0.03 eV on average and 0.13 at most with a cutoff of 600 eV and exact projectors (9 holes, in r²SCAN). Between our thin slabs of one compound, the distance of the substrate's own lines from each other varies by up to about 0.4 eV (0.7 in SrTiO₃). No shift of a surface species from a free molecule was checked against measurements, and such a one also has the error of the face's vacuum level. The lines are for this coverage, and include the field of the species in the other cells. In three PBEsol tests outside metals, a quarter of the coverage moved a line by 0.14 to 0.37 eV, or 14 to 27% of the species' change to the vacuum level. A line also depends on its structure: bonds 0.02 Å shorter moved one molecule's Hf 4f by 0.22 eV.", "doubts_on_the_structure": ["It counts as whole, but has 1 Hf–N bond stretched by over 18%, and so has gone part of the way to a reaction."], "substrate": {"about": "Its own lines are of a hole on one atom near the clean slab's middle, which is only 5 Å under its outermost atoms, moved by their initial-state shifts to the mean of that element's atoms there.", "binding_energy_eV": {"Si 2p3/2": {"r²SCAN": 105.53, "HSE06": 105.56, "PBEsol": 105.57}, "C 1s": {"r²SCAN": 287.81, "HSE06": 287.9, "PBEsol": 288.1}}, "standard_deviation_of_those_atoms'_levels_in_r²SCAN_eV": {"Si": 0.1, "C": 0.08}, "electronic_permittivity_in_the_slab's_middle_in_r²SCAN": 7.5, "change_of_the_vacuum_level_from_the_clean_face's_in_r²SCAN_eV": -2.45}, "lines": [{"line": "Hf 4f7/2", "atom": "Hf1", "which_is": "Hf in Hf(NMe2)4, bonded to 4 N, and to C of the surface", "atoms_like_it_with_itself": 1, "bond_lengths_ang": {"N": [2.05, 2.2, 2.32, 2.43], "surface C": [2.18]}, "height_over_the_clean_face's_outermost_heavy_atom_ang": 1.9, "doubt": "Its energy was slow to settle, probably as electrons drifted into a level that the hole pulls down. So every functional's value may include some or all of that transfer, and a measured line may be split, or lie higher. ", "binding_energy_eV": {"r²SCAN": 22.3, "HSE06": 22.37, "PBEsol": 21.95}, "shifts": [{"from": "free Hf(NMe2)4's Hf bonded to 4 N", "eV": {"r²SCAN": 2.1, "HSE06": 2.18, "PBEsol": 2.03}, "initial-state_part_in_r²SCAN_eV": 3.82, "final-state_part_in_r²SCAN_eV": -1.72}], "in_r²SCAN": {"bader_charge_without_and_with_the_hole_e": [2.32, 2.2], "species'_gain_of_bader_electrons_with_the_hole": 0.52, "correction_for_the_hole's_images_already_included_eV": 3.34}}, {"line": "N 1s", "atom": "N2", "which_is": "N in Hf(NMe2)4, bonded to 2 C and Hf, and to Si of the surface", "atoms_like_it_with_itself": 3, "bond_lengths_ang": {"C": [1.49, 1.5], "Hf": [2.32], "surface Si": [1.91]}, "height_over_the_clean_face's_outermost_heavy_atom_ang": 1.7, "binding_energy_eV": {"r²SCAN": 405.04, "HSE06": 405.11, "PBEsol": 405.13}, "shifts": [{"from": "free Hf(NMe2)4's N bonded to 2 C and Hf", "eV": {"r²SCAN": 2.09, "HSE06": 2.11, "PBEsol": 2.0}, "initial-state_part_in_r²SCAN_eV": 3.53, "final-state_part_in_r²SCAN_eV": -1.44}], "in_r²SCAN": {"bader_charge_without_and_with_the_hole_e": [-1.45, -1.3], "species'_gain_of_bader_electrons_with_the_hole": 0.22, "range_of_the_like_atoms'_initial-state_shifts_from_this_one_eV": [-0.14, 0.35], "correction_for_the_hole's_images_already_included_eV": 3.36}}, {"line": "C 1s", "atom": "C3", "which_is": "C in Hf(NMe2)4, bonded to 3 H and N", "atoms_like_it_with_itself": 8, "bond_lengths_ang": {"H": [1.09, 1.09, 1.1], "N": [1.47]}, "height_over_the_clean_face's_outermost_heavy_atom_ang": 2.7, "binding_energy_eV": {"r²SCAN": 291.54, "HSE06": 291.56, "PBEsol": 291.44}, "shifts": [{"from": "the substrate's own line", "eV": {"r²SCAN": 3.73, "HSE06": 3.66, "PBEsol": 3.34}, "initial-state_part_in_r²SCAN_eV": 2.23, "final-state_part_in_r²SCAN_eV": 1.5}, {"from": "free Hf(NMe2)4's C bonded to 3 H and N (the mean of 8 such atoms, at 290.92 eV in r²SCAN, which lie from 290.85 to 290.98)", "eV": {"r²SCAN": 0.62, "HSE06": 0.62, "PBEsol": 0.55}, "initial-state_part_in_r²SCAN_eV": 2.09, "final-state_part_in_r²SCAN_eV": -1.47}], "in_r²SCAN": {"bader_charge_without_and_with_the_hole_e": [0.32, -0.81], "species'_gain_of_bader_electrons_with_the_hole": 0.22, "range_of_the_like_atoms'_initial-state_shifts_from_this_one_eV": [-0.09, 0.7], "correction_for_the_hole's_images_already_included_eV": 3.45}}, {"line": "N 1s", "atom": "N4", "which_is": "N in Hf(NMe2)4, bonded to 2 C and Hf", "atoms_like_it_with_itself": 1, "bond_lengths_ang": {"C": [1.45, 1.45], "Hf": [2.05]}, "height_over_the_clean_face's_outermost_heavy_atom_ang": 3.9, "binding_energy_eV": {"r²SCAN": 404.42, "HSE06": 404.47, "PBEsol": 404.54}, "shifts": [{"from": "free Hf(NMe2)4's N bonded to 2 C and Hf", "eV": {"r²SCAN": 1.47, "HSE06": 1.47, "PBEsol": 1.42}, "initial-state_part_in_r²SCAN_eV": 2.78, "final-state_part_in_r²SCAN_eV": -1.31}], "in_r²SCAN": {"bader_charge_without_and_with_the_hole_e": [-1.28, -1.2], "species'_gain_of_bader_electrons_with_the_hole": 0.32, "correction_for_the_hole's_images_already_included_eV": 3.65}}, {"line": "Si 2p3/2", "atom": "Si5", "which_is": "surface Si bonded to 3 C, and to N of the species", "atoms_like_it_with_itself": 3, "bond_lengths_ang": {"C": [1.81, 1.82, 1.91], "species N": [1.91]}, "height_over_the_clean_face's_outermost_heavy_atom_ang": 0.0, "binding_energy_eV": {"r²SCAN": 105.69, "HSE06": 105.74, "PBEsol": 105.68}, "shifts": [{"from": "the substrate's own line", "eV": {"r²SCAN": 0.16, "HSE06": 0.18, "PBEsol": 0.11}, "initial-state_part_in_r²SCAN_eV": 0.02, "final-state_part_in_r²SCAN_eV": 0.14}], "in_r²SCAN": {"bader_charge_without_and_with_the_hole_e": [2.81, 1.98], "range_of_the_like_atoms'_initial-state_shifts_from_this_one_eV": [0.0, 0.33], "correction_for_the_hole's_images_already_included_eV": 3.16}}, {"line": "C 1s", "atom": "C6", "which_is": "surface C bonded to 3 Si, and to Hf of the species", "atoms_like_it_with_itself": 1, "bond_lengths_ang": {"Si": [1.82, 1.87, 1.9], "species Hf": [2.18]}, "height_over_the_clean_face's_outermost_heavy_atom_ang": 0.0, "binding_energy_eV": {"r²SCAN": 287.91, "HSE06": 288.04, "PBEsol": 288.17}, "shifts": [{"from": "the substrate's own line", "eV": {"r²SCAN": 0.1, "HSE06": 0.14, "PBEsol": 0.07}, "initial-state_part_in_r²SCAN_eV": 0.13, "final-state_part_in_r²SCAN_eV": -0.03}], "in_r²SCAN": {"bader_charge_without_and_with_the_hole_e": [-2.57, -2.27], "correction_for_the_hole's_images_already_included_eV": 3.19}}], "agreement_of_the_functionals": {"shifts_whose_sign_they_agree_on": 6, "shifts_whose_sign_they_disagree_on": 0, "other_shifts_within_0.1_eV_of_zero_in_one_or_more": 1, "their_mean_span": "0.13 eV, or 9% of the shifts' mean size"}, "clean_face's_top_atoms'_binding_energies_in_r²SCAN_eV": ["C bonded to 3 Si, 0.0 Å deep: 287.25", "Si bonded to 3 C, 0.3 Å deep: 105.29", "Si bonded to 4 C, 1.5 Å deep: 105.42", "C bonded to 4 Si, 1.5 Å deep: 287.97"], "structure": {"about": "In Å, with z along the outward normal. The atoms with lines are numbered, and the rest of the species and the slab's nearest atoms follow.", "cell_ang": [[10.652, 0.0, 0.0], [0.0, 10.068, 0.0], [0.0, 0.0, 25.0]], "atoms": ["Hf1 0.00 0.00 0.00", "N2 0.47 -2.26 -0.22", "C3 0.57 3.19 0.75", "N4 0.68 -0.07 1.93", "Si5 0.98 -2.89 -1.95", "C6 0.91 0.29 -1.96", "C -3.03 -0.77 0.69", "N -2.19 0.12 -0.18", "C -2.56 1.51 0.24", "H -2.84 -0.57 1.74", "H -4.08 -0.55 0.47", "H -2.85 -1.81 0.46", "H -2.15 2.24 -0.46", "H -2.19 1.72 1.25", "H -3.66 1.59 0.28", "C 1.95 -0.21 2.61", "C -0.36 0.13 2.92", "H 2.18 0.67 3.23", "H 1.93 -1.08 3.30", "H 2.77 -0.36 1.92", "H -1.33 0.30 2.46", "H -0.15 1.00 3.56", "H -0.47 -0.74 3.58", "C -0.66 -3.04 0.36", "C 1.64 -2.62 0.65", "H -1.52 -3.00 -0.31", "H -0.92 -2.64 1.35", "H -0.34 -4.08 0.49", "H 2.49 -1.98 0.45", "H 1.33 -2.55 1.69", "H 1.94 -3.65 0.42", "C 2.54 1.96 0.33", "N 1.14 2.14 -0.11", "H 3.01 1.10 -0.16", "H 3.14 2.83 0.05", "H 2.57 1.83 1.41", "H -0.45 3.42 0.43", "H 0.57 2.84 1.79", "H 1.16 4.11 0.68", "C 0.89 -4.70 -1.91", "Si 2.53 -0.46 -2.27", "C 2.64 -2.17 -2.08", "Si 0.81 2.16 -1.93", "Si -0.01 -0.35 -3.48", "C 0.00 -2.22 -3.45", "Si -2.80 -0.36 -2.02", "C -0.85 -7.21 -2.05", "C -2.69 -2.15 -2.02", "C -6.17 2.90 -2.05", "C -4.46 0.33 -1.96", "Si -4.62 2.06 -2.22", "Si -0.68 -5.47 -2.22", "Si 1.77 -5.35 -3.41", "Si 3.57 -2.83 -3.49", "Si -1.76 -7.87 -3.48", "C -1.76 0.32 -3.45", "C 1.78 -7.25 -3.43", "Si 0.90 -2.86 -5.01", "C 0.89 0.30 -5.02", "C 3.57 0.34 -3.53", "Si -1.76 -2.82 -3.46", "Si -4.25 -2.95 -2.21", "Si -6.00 4.63 -2.24"]}, "run_times": ["the ground state of a slab in VASP, in PBEsol and then r²SCAN, with its answer to a field (149 atoms): 1,111 s on 16 vCPUs (AMD EPYC).", "the ground state of a slab in VASP, in PBEsol and then r²SCAN and then HSE06 (149 atoms): 1,703 s on 16 vCPUs (AMD EPYC).", "a core hole of a slab in VASP, in PBEsol and then r²SCAN, 6 runs (149 atoms): 434 to 589 s each on 16 vCPUs (AMD EPYC, Intel Xeon).", "a core hole of a slab in VASP, in PBEsol and then r²SCAN and then HSE06, 6 runs (149 atoms): 811 to 1,624 s each on 16 vCPUs (AMD EPYC, Intel Xeon)."]}